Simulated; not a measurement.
{"formula": "VMn3Ir4", "space_group": "Pmmm", "property": "magnetic moments under pressure", "method": {"name": "r²SCAN, from cells of slightly less and more volume with the shape and atoms relaxed, at 0 K", "program": "dft", "known_error": "In our tests of r²SCAN on three strongly magnetic metals, the net moment's fall with pressure was within 12% of the measured one in two of them, but three times too small in YFe₂, and in 29 crystals whose d ln m/d ln V was 1 or more, another meta-GGA found no magnetic order in half, and typically differed by a factor of two in the rest."}, "notes": ["r²SCAN can give V, Cr or Mn moments that are too large, or that the real metal lacks, and may then make it far too soft. In one test, on ten metals in which a third or more of the atoms were of those elements and had at least 1 μB, three bulk moduli were 24 to 43% below the measured ones, and the rest within 18%.", "The values leave out spin–orbit coupling.", "The remaining notes are on the crystal's structure and ground state.", "r²SCAN can give a metal moments that are too large, or that the real one lacks, and can choose the wrong order.", "r²SCAN's large moments on Mn made several metals' volumes over 5% too large in our tests."], "structure": {"cell": {"a": 3.548, "b": 3.925, "c": 7.852}, "sites": [["V", "1a", 0, 0, 0], ["Mn", "1c", 0, 0, 0.5], ["Mn", "2r", 0, 0.5, 0.2549], ["Ir", "1f", 0.5, 0.5, 0], ["Ir", "1h", 0.5, 0.5, 0.5], ["Ir", "2s", 0.5, 0, 0.2452]], "relaxed_in": "r²SCAN", "starting_structure": "a calculated one from the Alexandria database"}, "values": {"log_moment_slope_with_log_volume": 0.93, "hydrostatic_bulk_modulus_GPa": 232}, "ground_state": {"method": "r²SCAN", "program": "dft", "energy_above_hull_meV_per_atom": 12, "magnetic_order": "antiferromagnetic"}, "notes_on_the_results": {"notes": ["With 2% less and more volume (steps of 0.02 in ln V), and the shape and atoms relaxed, in the same magnetic order, the pressure changes by +4.88 and −4.42 GPa, which is a bulk modulus of 232 GPa. Each 1% of volume changes a by 0.23%, b by 0.40% and c by 0.37%.", "The integral of the spin density's size, which is 1.49 μB per atom, changes by −1.89% when squeezed and by +1.82% when stretched, so d ln m/d ln V is 0.93."]}, "run_times": {"this_property": ["r²SCAN relaxation in a fixed cell, 6 runs (16 atoms, 392 k-points, spin-polarised): from 39 s (1 step) to 86 s (4 steps) on 16 vCPUs (AMD EPYC), summing to 6.4 min."]}}